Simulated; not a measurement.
{"material": "amorphous SrO on 4H-SiC", "family": "amorphous insulators on GaN and silicon carbide", "design": {"channel": "4H-SiC", "host": "Sr", "guest": null, "share": 0.1, "nitrogen": 0}, "what": "band alignment of amorphous SrO on 4H-SiC(0001)", "method": "The line-up is the mean of 6 stacks in r²SCAN, and the insulator's edges are the median of 5 vibrating cells in dielectric-dependent PBE0. All were quenched with the learned potential PET-MAD. The channel's edges are HSE06's, with spin–orbit coupling. The code is our DFT code, but for the channel's lattice and spin–orbit shift and the permittivity, which are VASP's. The interfaces are abrupt, with no interlayer. A stack has a gap if r²SCAN gives it over 0.3 eV at its one k-point. The others are averaged in, and the barriers are unsound if they are the majority. VASP is version 6.6.1, in our patched build r9 for the channel, and our patched build r10 for the permittivity. Stacks and cells of the glass are tested by their structures, with limits of our own, and those that fail are left out of the means. A stack fails if no chain of bonds leads through its insulator, if it holds a molecule of N₂, or if it partly crystallised. A cell of the glass fails for either of the last two reasons, and also counts as partly crystallised if neighbouring cations' bond-order vectors q₆ overlap by over 0.5 on average. One with a bond between two anions is also run in r²SCAN on 2×2×2 k-points, and fails unless it has a gap of at least 0.5 eV there. Any that fail several tests are counted under only one. The method's own check against measurements was made without these tests. PET-MAD gives forces in two ways, as the gradient of its energy and by a quicker direct prediction, which needn't agree with it. The glass alone was quenched with the gradient. The stacks, and the glasses in the method's own check against measurements, were quenched with the direct forces. On average, the middles of the stacks' films are 78% as dense as the glass. The optical permittivity is from r²SCAN in VASP.", "check_against_measurements": {"summary": "Barriers for holes were compared with 18 photoemission values from three groups, mostly of simple oxides on GaN. A change of insulator within one group's values was 0.63 eV off, against 1.03 eV for predicting no change, but among the metal oxides alone it was hardly better than predicting no change. Barriers for electrons failed the same check (1.6 eV off, no better than no change), and oxynitrides, the interface's own dipole and the other properties are unchecked.", "properties": {"barrier for holes": {"bar": "missed, with an error in a change of 0.63 eV, where 0.5 was allowed and predicting no change gives 1.03", "least_change_taken_as_resolved": "0.65 eV"}}, "failed": {"barrier for electrons": "an error in a change of 1.63 eV, against a bar of 0.50 and 1.60 for predicting no change"}}, "known_limit": "Against 12 measured cases on GaN and SiC, ten of this method's conduction edges were within about 0.8 eV, as often high as low. MgO's was about 3 eV too low, and that of an oxide of Al and Ti 1.5 eV too high. So a change in the barrier for electrons between insulators was no better than predicting none.", "caveats": ["By our own rule, a cell is partly crystallised if its cations' strongest Bragg peak is over half a perfect crystal's. Glassy ones have 0.15 to 0.4 of it, and some lie between.", "The hybrid's gaps of these glasses can miss those of real films by about 2 eV either way. Silica's is 9.9 eV against a measured 8.9 (Afanas'ev and Stesmans, 2000), and MgO's barriers on GaN are 2.3 eV for holes and 0.1 for electrons, against a measured 1.2 and 2.8 (Supardan and colleagues, 2019)."], "percent_of_stacks_with_a_gap": null, "channel_gap_ev": 3.137, "values": {"electron_barrier_ev": null, "hole_barrier_ev": null, "insulator_gap_ev": 4.179, "density_g_cm3": 4.264, "optical_permittivity": 3.365}, "standard_errors_of_sampling": {"electron_barrier_ev": null, "hole_barrier_ev": null, "insulator_gap_ev": 0.145, "density_g_cm3": 0.027, "optical_permittivity": 0.013}, "tests_of_the_structures": {"stacks": {"calculated": 10, "passed": 6, "partly_crystallised": 4}, "cells_of_the_glass": {"calculated": 6, "passed": 5, "partly_crystallised": 1}}, "definitions": "The barrier for holes is the channel's valence edge less the insulator's, and that for electrons is the insulator's conduction edge less the channel's. By our own rule, the glass's valence edge passes over one filled level for every 20 anions, which in oxides usually puts it 0.2 to 0.7 eV under the highest, and with nitrogen can put it further. Its conduction edge passes over up to as many empty levels that are spread over fewer than ten atoms.", "notes_on_the_results": {"why_null": "Values of percent_of_stacks_with_a_gap, electron_barrier_ev and hole_barrier_ev that aren't known to be sound are left out."}, "run_times": ["r²SCAN and HSE06 on the channel's crystal in our DFT code (8 atoms): 8 s on 16 vCPUs (Intel Xeon).", "melt and quench of the insulator on the channel with PET-MAD, 10 runs (274 atoms): 671 to 1,560 s each on 16 vCPUs (AMD EPYC, Intel Xeon).", "r²SCAN relaxation of the stack in our DFT code, 10 runs (370 atoms): 240 to 787 s each on 16 vCPUs (AMD EPYC, Intel Xeon).", "melt, quench and vibrations of the glass with PET-MAD, on its energy's gradient, 6 runs (100 atoms): 2,763 to 3,463 s each on 4 vCPUs (AMD EPYC).", "r²SCAN relaxation of the glass in our DFT code, 6 runs (100 atoms): 162 to 831 s each on 16 vCPUs (AMD EPYC, Intel Xeon).", "levels of the glass in our DFT code, once with HSE06 and twice with dielectric-dependent PBE0, 6 runs (100 atoms): 266 to 469 s each on 16 vCPUs (AMD EPYC, Intel Xeon)."]}